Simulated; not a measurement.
{"property": "capture of carriers at a defect's level", "host": "monoclinic HfO₂", "formula": "HfO2", "space_group": "P2_1/c", "defect": "Al on a site of Hf next to Zr on a site of Hf", "symbol": "Al_Hf–Zr_Hf", "level": "(0/-1)", "series": ["Capture at the levels of Al_Hf–Zr_Hf in monoclinic HfO₂", "Capture at the (0/-1) level of Al_Hf in monoclinic HfO₂, alone and with a neighbouring defect", "Capture at the (0/-1) level of Zr_Hf in monoclinic HfO₂, alone and with a neighbouring defect"], "method": "Every value is calculated by DFT, and not measured, in our plane-wave PAW DFT code. Each is under its method's name: the screened hybrid HSE06; DD-r²SCAN, which is r²SCAN with a share of 1/ε∞ = 0.22 of unscreened exact exchange; the middle-range hybrid HISS; or plain r²SCAN, whose gap is too narrow. The cell has 144 sites, on r²SCAN's lattice, with one mean-value k-point and smooth cutoffs centred on 510 eV (HSE06 and HISS) and 540 eV (DD-r²SCAN and r²SCAN). Each charge's start came from a search of many sites, shapes and spins in r²SCAN and HSE06, on an earlier build. HSE06 relaxed those starts. To find two states that a downhill path joins, one charge's structure is then given the other charge and relaxed. Each method relaxed both states at those spins, and followed each along the line through the minima, with closed shells kept unpolarised. Lower electronic states were searched for at both minima's structures, and not at the other points. The points take a looser SCF tolerance than the default, which moved a test's energy by under 0.2 meV. Where the carrier leaves its orbital on the defect, the difference of the two curves is extended as a straight line. Levels have Kumagai and Oba's correction (Phys. Rev. B 89, 195205), and count from that method's own band edges. The ions beyond the cell are added, as a second vibration that a point charge displaces, to the relaxation energies, Huang–Rhys factors, light, barriers and cross-sections. Cross-sections follow Alkauskas, Yan and Van de Walle (Phys. Rev. B 90, 075202), on each method's anharmonic curves. All take HSE06's electron–phonon coupling with the bands within 26 meV of the edge, uncorrected for the cell's charge, and a point charge's Sommerfeld factor at HSE06's harmonic mean mass. That analysis is by our own code. There is no spin–orbit coupling, dispersion term, vibrational entropy or narrowing of the gap by vibrations.", "lab_check": {"result": "This kind missed most of the marks that were set before it was compared with measurements. Only its levels passed. The figures are HSE06's, mostly for Si, Ge and GaN, and no gate oxide or silicon nitride was checked.", "levels": "Passed in HSE06 and DD-r²SCAN, and missed in the other two. 55 of 57 were found, and missed by 0.13 eV on average (10% of the gap), and by up to 0.67. DD-r²SCAN's missed by 0.13, HISS's by 0.18 and r²SCAN's by 0.28. Differences within a host missed by 0.14 eV, which is 90% of their mean size, though those over 0.2 eV had the right sign in 93% of pairs. The only three in oxides (Ga₂O₃ and ZnO) were all about 0.4 eV too shallow (34 to 71% of their depth). HSE06's gaps of GaN and AlN are 8% too narrow, and the other hybrids' 5 to 16% too wide. Oxides' gaps may be further off.", "relaxation_energies": "Missed. 20 were too large by 0.17 eV on average (53% of the measured mean), as an offset and not a factor, and the other hybrids' were larger still. In GaN about 0.07 eV of that comes from how the measured ones are defined. Changes within a host were good to 28%, and those over 0.1 eV had the right sign in 96% of pairs. Ten phonon energies were 37% too low, largely as they leave out the ions beyond the cell.", "light": "Missed. All 16 energies were too low, by 0.45 eV on average (17%; DD-r²SCAN's missed by 12% and HISS's by 11%) and by up to 1.3 in ZnO, though changes over 0.2 eV within a host all had the right sign. Ten widths in GaN were within 11% on average, but their order was unreliable.", "cross_sections": "Missed badly. 30 of 44 got a value. The 16 that release under three times their relaxation energy were off by a median factor of 10, and by up to 10⁵. The other 14 were off by a median factor of about 6,000, and by up to 10¹⁰ or more, nearly all too low, as were all 7 at attractive centres.", "barriers": "Missed. The cross-sections' own had a value for only 11, which missed by 0.02 eV on average, or as much as their size. Of the 16 classical barriers on the curves, 8 were under 0.1 eV, and the rest were 0.12 to 2.3 eV. So a high barrier or a small cross-section here doesn't show that the real capture is slow."}, "known_error": "A random sample, of 69 levels of 25 defects, was repeated in HSE06 in a cell about twice as large, at one k-point. In gaps over 2 eV the levels moved by 0.3% of the gap on average, the relaxation energies by 1.5% of their mean and the barriers by 5% of theirs. In narrower gaps those were 1.3%, 7% and 27%, the last mostly in a few cases. Cross-sections typically moved under twofold, but at worst by over 10⁵ (in Ge). By the later, fuller set of those repeats, about one in nine distances between the minima, and one in seven Huang–Rhys factors, moved by 10% or more. Searching 26 crossings in all coordinates changed their barriers by about 20% of their mean, and lowered 5 by over 0.1 eV. In a small cell, VASP's HSE06 repeated 172 sums of the two relaxation energies to 0.3% of their mean in the wider gaps, and to 0.5% in the narrower. In one more it ended in another electronic state, and was 55% higher. A barrier that rests on an extended curve is rough. Searching 61 defects again, with three times the random moves, found a lower state at 7 of their 183 stable charges (4%).", "definitions": "Q is the mass-weighted distance along the straight line from the higher charge's minimum (x = 0) to the lower's (x = 1). A charge's relaxation energy is its energy at the other's structure above its own minimum. Its phonon energy is from the cell's curvature along Q about that minimum, and its Huang–Rhys factor counts the phonons in its relaxation. A barrier on the curves is the least classical energy at which the two states meet, with the carrier at its band's edge. Tunnelling or a crossing off the line can make a real activation energy far lower, and a repulsive centre's field adds to it. Marcus's is (released − λ)²/4λ, for the mean relaxation energy λ, where the two are within twofold. A capture is inverted if it releases more than the final charge's relaxation energy. Light's energies are vertical ones, between the level and that band's edge. They're given where they lie in the gap and both charges keep the carrier on the defect, and don't show that it glows. A width is at half height, for a Gaussian. It takes one vibration along the line for all those in the cell, and so is narrower than they would give wherever soft and stiff ones both take part. A cross-section is for direct capture by many phonons alone, into one final structure, and is the coefficient over √(3kT/m), with the density-of-states mass. It leaves out capture through excited or hydrogen-like states, other vibrations, Auger capture and light, so a real one can be far larger. The carrier is taken to be in its band, though many oxides trap holes by themselves. A host's atom between the sites, with an empty site beside it, has sometimes just swung aside by about 1 Å, with its bonds whole. A small v is a vacancy.", "notes_with_values_in_HSE06_unless_they_name_another_method": ["In this host HSE06 traps a hole with no defect, about 0.11 eV from its band's edge. So a defect binds one only by as much as its level is deeper than that.", "Some of these results are doubtful; see the notes after them."], "band_gap_eV": {"HSE06": 5.72, "DD-r²SCAN": 6.58, "HISS": 6.58, "r²SCAN": 4.59}, "level_above_valence_band_eV": {"HSE06": 0.85, "DD-r²SCAN": 1.37, "HISS": 1.43, "r²SCAN": 0.19}, "distance_between_the_minima_u½Å": {"HSE06": 3.42, "DD-r²SCAN": 3.55, "HISS": 3.64, "r²SCAN": 2.49}, "longest_move_of_an_atom_Å": {"HSE06": 0.22, "DD-r²SCAN": 0.24, "HISS": 0.26, "r²SCAN": 0.15}, "part_of_each_relaxation_energy_from_ions_beyond_the_cell_eV": 0.28, "states": [{"charge": 0, "net_spin_μB": 1, "structure_in_HSE06": "One Al lies 0.38 Å from a 7-fold site of Hf, with 6 O at 1.85 to 2.11 Å. One Zr lies on a 7-fold site of Hf, with 7 O at 2.04 to 2.42 Å. Those two atoms are 4.01 Å apart.", "relaxation_is_a_rough_one_from_an_extended_curve_in": "HSE06, DD-r²SCAN and r²SCAN", "relaxation_energy_eV": {"HSE06": 1.09, "DD-r²SCAN": 1.35, "HISS": 1.5, "r²SCAN": 0.74}, "phonon_energy_meV": {"HSE06": 27, "DD-r²SCAN": 28, "HISS": 29, "r²SCAN": 20}, "Huang_Rhys_factor": {"HSE06": 33.0, "DD-r²SCAN": 41.0, "HISS": 45.0, "r²SCAN": 26.0}}, {"charge": -1, "net_spin_μB": 0, "structure_in_HSE06": "One Al lies on a 7-fold site of Hf, with 6 O at 1.85 to 2.14 Å. One Zr lies on a 7-fold site of Hf, with 7 O at 2.04 to 2.40 Å. Those two atoms are 4.04 Å apart.", "relaxation_energy_eV": {"HSE06": 1.42, "DD-r²SCAN": 1.5, "HISS": 1.59, "r²SCAN": 0.97}, "phonon_energy_meV": {"HSE06": 30, "DD-r²SCAN": 30, "HISS": 30, "r²SCAN": 31}, "Huang_Rhys_factor": {"HSE06": 41.0, "DD-r²SCAN": 44.0, "HISS": 46.0, "r²SCAN": 25.0}}], "electron_capture": {"reaction": "Al_Hf–Zr_Hf(0) + e⁻ → Al_Hf–Zr_Hf(-1)", "centre": "neutral", "energy_released_eV": {"HSE06": 4.87, "DD-r²SCAN": 5.21, "HISS": 5.15, "r²SCAN": 4.4}, "barrier_on_the_curves_eV": {"HSE06": "over 2.5", "DD-r²SCAN": "over 2.5", "HISS": "over 2.5"}, "Marcus's_barrier_eV": {"HSE06": "over 2.5", "DD-r²SCAN": "over 2.5", "HISS": 2.1, "r²SCAN": "over 2.5"}, "emitted_light_eV": {"HSE06": 3.45, "DD-r²SCAN": 3.71, "HISS": 3.56, "r²SCAN": 3.43}, "its_width_at_0_K_eV": {"HSE06": 0.55, "DD-r²SCAN": 0.56, "HISS": 0.57, "r²SCAN": 0.54}, "doubts_on_the_cross_section": "In HSE06 the capture releases over three times its relaxation energy, where one vibration gives far too little, and other routes usually take over. The coupling along the line is very weak, as it is where symmetry forbids it, so other vibrations, or a band just past the edge, may carry the capture.", "direct_multiphonon_cross_section_at_300_K_cm²": {"HSE06": "under 1e-24", "DD-r²SCAN": "under 1e-24", "HISS": "under 1e-24", "r²SCAN": "under 1e-24"}, "in_HSE06": {"coupling_eV_per_u½Å": 0.0029, "coupling_taken_at": "Al_Hf–Zr_Hf(0)", "Sommerfeld_factor_at_300_K": 1.0}}, "hole_capture": {"reaction": "Al_Hf–Zr_Hf(-1) + h⁺ → Al_Hf–Zr_Hf(0)", "centre": "attractive", "energy_released_eV": {"HSE06": 0.85, "DD-r²SCAN": 1.37, "HISS": 1.43, "r²SCAN": 0.19}, "barrier_rests_on_an_extended_curve_in": "HSE06, DD-r²SCAN, HISS and r²SCAN", "barrier_on_the_curves_eV": {"HSE06": 0.02, "DD-r²SCAN": 0.0, "HISS": 0.0}, "Marcus's_barrier_eV": {"HSE06": 0.03, "DD-r²SCAN": 0.0, "HISS": 0.0, "r²SCAN": 0.13}, "absorbed_light_that_frees_the_carrier_eV": {"HSE06": 2.27, "DD-r²SCAN": 2.87, "HISS": 3.02, "r²SCAN": 1.16}, "doubts_on_the_cross_section": "A value over 1.4e-14 cm² passes what s-wave scattering allows at 300 K, so it only shows that the capture is very fast.", "direct_multiphonon_cross_section_at_300_K_cm²": {"HSE06": 7.1e-13, "DD-r²SCAN": 1.2e-12, "HISS": 9.8e-13, "r²SCAN": 1.2e-14}, "its_range_among_the_hybrids_in_decades": 0.2, "in_HSE06": {"coupling_eV_per_u½Å": 0.042, "coupling_taken_at": "Al_Hf–Zr_Hf(0)", "Sommerfeld_factor_at_300_K": 15.0, "coefficient_at_300_K_cm³_per_s": 4.7e-06, "cross_section_cm²": {"150 K": 1.5e-12, "450 K": 4.5e-13}, "its_activation_energy_near_300_K_eV": -0.03}}, "agreement_between_methods": {"the_level_lies": {"in the gap's lower half": "HSE06, DD-r²SCAN, HISS and r²SCAN"}, "the_lower_barrier_on_the_curves_is": {"the hole's": "HSE06, DD-r²SCAN, HISS and r²SCAN"}, "the_electron's_capture_is": {"inverted": "HSE06, DD-r²SCAN, HISS and r²SCAN"}, "the_hole's_capture_is": {"not inverted": "HSE06, HISS and r²SCAN", "inverted": "DD-r²SCAN"}, "range_of_λ_among_the_hybrids_as_percent_of_its_mean": 21}, "atoms_in_HSE06": {"orbital_that_takes_the_carrier": "By Löwdin's projections at x = 0.5 and one k-point, which can make like atoms differ, it has 66% on O8 (mostly p), 6% on O1 (mostly p) and 5% on O13 (mostly p), and 3% on the half of the atoms that is furthest from the defect.", "bonds_and_near_distances_that_change_most_Å_from_0_to_-1": ["O2–Al1 1.925 → 2.136", "Hf2–O8 2.287 → 2.083", "O8–Al1 2.107 → 1.943", "Hf1–O8 2.290 → 2.135", "Hf2–O15 2.103 → 2.227", "Hf2–O14 2.196 → 2.321"], "columns": "atom | place at x = 0, in Å from the defect's middle | move to x = 1, in Å | moments at x = 0 and 1, in μB | Bader charges likewise", "nearest_atoms": ["Al1 | -0.21 1.38 1.44 | 0.11 0.16 -0.10 | 0.01 0.00 | 2.59 2.59", "Zr1 | 0.21 -1.38 -1.44 | 0.00 0.00 -0.01 | 0.00 0.00 | 2.72 2.72", "O1 | 1.43 0.52 1.46 | 0.02 0.00 0.01 | 0.03 0.00 | -1.45 -1.46", "O2 | -1.26 0.07 2.39 | 0.00 0.01 -0.02 | 0.00 0.00 | -1.48 -1.45", "O3 | 0.51 2.23 3.02 | 0.01 0.01 0.01 | 0.02 0.00 | -1.43 -1.44", "O4 | -0.90 0.33 -0.13 | 0.03 0.01 -0.03 | 0.00 0.00 | -1.48 -1.47", "O5 | -1.70 2.62 2.02 | 0.00 0.03 0.02 | 0.01 0.00 | -1.48 -1.48", "O6 | 1.93 -0.31 -1.16 | 0.01 0.00 -0.01 | 0.00 0.00 | -1.35 -1.35", "O7 | 1.37 -2.88 -2.18 | -0.01 -0.01 0.00 | 0.00 0.00 | -1.35 -1.35", "O8 | 0.85 2.92 0.47 | -0.02 0.09 -0.02 | 0.82 0.00 | -0.88 -1.47", "O9 | -0.46 0.09 -2.83 | 0.00 -0.01 -0.02 | 0.00 0.00 | -1.41 -1.41", "O10 | 0.94 -2.05 0.44 | 0.01 0.00 -0.01 | 0.00 0.00 | -1.35 -1.36", "O11 | -1.36 -2.49 -0.47 | 0.01 0.01 0.00 | 0.00 0.00 | -1.41 -1.41", "Hf1 | 0.14 3.79 -1.52 | 0.03 -0.06 0.08 | 0.00 0.00 | 2.76 2.76", "O13 | 1.37 2.28 -2.14 | 0.02 -0.01 -0.06 | 0.04 0.00 | -1.34 -1.36", "O14 | 3.79 5.25 2.35 | -0.02 -0.01 0.01 | 0.00 0.00 | -1.41 -1.41", "Hf2 | 2.71 4.22 0.73 | -0.16 -0.09 -0.01 | 0.01 0.00 | 2.76 2.77", "O15 | 4.22 5.32 -0.24 | -0.03 -0.02 -0.01 | 0.00 0.00 | -1.40 -1.41"]}, "curves_in_HSE06": {"columns": "x | Q in u½Å | the cell's energy in eV above its own minimum, of Al_Hf–Zr_Hf(0) | of Al_Hf–Zr_Hf(-1). Brackets mark a point that the curve leaves out, as one charge's electrons are changing their state there or before it, and a dash one that wasn't obtained.", "points": ["-1.46 | -5.00 | 2.626 | 6.658", "-1.10 | -3.75 | 1.417 | 4.804", "-0.74 | -2.51 | 0.613 | 3.303", "-0.37 | -1.28 | 0.154 | 2.100", "0.00 | 0.00 | 0.000 | 1.138", "0.25 | 0.85 | 0.063 | 0.654", "0.50 | 1.71 | 0.241 | 0.298", "0.75 | 2.56 | 0.485 | 0.076", "1.00 | 3.42 | (0.665) | 0.000", "1.34 | 4.58 | (0.849) | 0.154", "1.67 | 5.70 | (1.296) | 0.619", "1.99 | 6.79 | – | 1.422", "2.30 | 7.87 | – | 2.627"]}, "host_crystal": {"primitive_cell_Å": ["5.1136 0.0000 -0.0068", "0.0000 5.1816 0.0000", "-0.8647 0.0000 5.2237"], "supercell_matrix": [[-1, 2, -1], [1, 2, 1], [2, -1, -1]], "nearest_image_Å": 12.4, "means_over_directions_in_r²SCAN": {"optical_permittivity": 4.55, "static_permittivity": 17.6, "mean_longitudinal_optical_phonon_meV": 83}, "masses_of_one_band_and_valley_in_HSE06": {"electron": {"density_of_states": 1.6, "harmonic_mean": 1.3}, "hole": {"density_of_states": 3.1, "harmonic_mean": 2.7}}}, "notes_on_the_results": {"notes_with_values_in_HSE06_unless_they_name_another_method": ["The search for starts, in HSE06 or r²SCAN, met a state well under its own lowest Al_Hf–Zr_Hf(0), at this charge or another, in which the host had rearranged further or another defect had formed. That state wasn't taken as a start.", "In HISS the carrier changes its orbital on the defect between the minima. The curves keep to one orbital, so barriers beyond that change are less sure."]}, "run_times": ["HSE06 relaxation and search for lower electronic states in our DFT code, 3 runs (144 atoms): 30 to 35 s each on one H100.", "HSE06 in our DFT code: both charges' relaxations, the points of both curves, and the searches for lower electronic states (144 atoms): 244 s on one H100.", "HSE06 relaxation of the perfect supercell, and band edges in the primitive cell, in our DFT code (144 atoms): 19 s on one H200.", "HSE06 electron–phonon couplings with the band edges in our DFT code (144 atoms): 177 s on one H100.", "DD-r²SCAN in our DFT code: both charges' relaxations, the points of both curves, and the searches for lower electronic states (144 atoms): 293 s on one H100.", "DD-r²SCAN relaxation of the perfect supercell, and band edges in the primitive cell, in our DFT code (144 atoms): 17 s on one H200.", "HISS in our DFT code: both charges' relaxations, the points of both curves, and the searches for lower electronic states (144 atoms): 313 s on one H100.", "HISS relaxation of the perfect supercell, and band edges in the primitive cell, in our DFT code (144 atoms): 49 s on one H200.", "r²SCAN in our DFT code: both charges' relaxations, the points of both curves, and the searches for lower electronic states (144 atoms): 1,505 s on 32 vCPUs (Intel Xeon 6975P-C).", "r²SCAN relaxation of the perfect supercell, and band edges in the primitive cell, in our DFT code (144 atoms): 20 s on 32 vCPUs (AMD EPYC)."]}